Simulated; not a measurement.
{"formula": "La4Mg3Sn", "space_group": "R-3m", "property": "optical response and colour of a metal", "method": {"name": "r²SCAN", "program": "dft", "known_error": "In our tests on 21 metals, its reflectance near 633 nm missed the measured one by 4 percentage points in the median, but by 19 to 28 in copper, TiN and AuAl₂, and in an earlier test by 38 in VN."}, "notes": ["The spectrum is that of independent particles, without local fields or spin–orbit coupling. The free electrons' damping isn't calculated, but taken as 0.1 eV. The transitions between bands are smeared by 0.1 eV, and their lifetimes, which would smooth peaks and dips, are left out.", "A reflectance is a flat surface's at normal incidence, and the colour is that of its mirror reflection in daylight. They and ε are means over polarisations. The film is free-standing and has that mean ε, and the sunlight is AM1.5G. The sphere is far smaller than the wavelength, and a value for a range is a mean over photon energy.", "r²SCAN misplaces the f levels of La, so the transitions from or to them are unreliable.", "The lowest plasmon is taken as the first energy at which ε₁ rises through zero with an ε₂ under 2, or under 5 if that zero is sharp. The strongest peak of energy loss can lie far higher. Over 8 eV ε₁ often grazes zero, so the plasmon can be many eV wide, and another zero could have counted. Its energy hasn't been tested against measurement."], "values": {"unscreened_plasma_energy_of_free_electrons_eV": 2.25, "least_unscreened_plasma_energy_over_polarisations_eV": 2.0, "polarisation_of_plasmon_and_onset": "across c", "lowest_plasmon_eV": 11.02, "interband_onset_eV": null, "reflectance_percent": {"450 nm": 56, "550 nm": 55, "633 nm": 56, "650 nm": 57}, "permittivity_at_633_nm": {"ε1": -3.0, "ε2": 19}, "interband_ε2": {"0.5 eV": 37, "0.75 eV": 32, "1 eV": 39, "1.25 eV": 32, "1.5 eV": 26, "2 eV": 18, "3 eV": 11, "5 eV": 5.6}, "plasmonic_quality_−ε1/ε2_at_633_nm": 0.16, "colour_CIELAB": {"L*": 79, "a*": 0, "b*": -1, "C*": 1}, "sunlight_absorbed_by_an_opaque_piece_percent": 42, "daylight_through_a_10_nm_film_percent": 24, "width_of_hyperbolic_range_eV": 0.0, "absorption_of_a_small_sphere_in_water_um2_per_um3": {"400 to 700 nm": 17, "700 to 1350 nm": 4.8}, "mean_interband_ε2_from_800_to_2500_nm": 33}, "structure": {"cell": {"a": 5.608, "c": 27.559}, "sites": [["La", "6c", 0, 0, 0.1265], ["La", "6c", 0, 0, 0.3769], ["Mg", "3a", 0, 0, 0], ["Mg", "6c", 0, 0, 0.2553], ["Sn", "3b", 0, 0, 0.5]], "relaxed_in": "r²SCAN", "starting_structure": "a calculated one from the Alexandria database"}, "ground_state": {"method": "r²SCAN", "program": "dft", "energy_above_hull_meV_per_atom": 43, "magnetic_order": "none"}, "notes_on_the_results": {"notes": ["The free electrons' plasma energy is 2.25 eV (2.4 across c and 2.0 along c). The plasmon is given for light polarised across c, where the crystal conducts best. That polarisation's ε₁ first rises through zero at 0.50 eV, but with an ε₂ of 37 that is too damped to count as a plasmon. The lowest zero that is sharp, or has little loss, is the plasmon at 11.02 eV.", "Up to 8 eV, the mean ε₂ of the transitions between bands has a local peak of 40 at 1.0 eV. For light polarised across c, the ε₂ of the transitions between bands is already over 1 at 0.3 eV, the lowest energy that is looked at, so no onset is given. A clear window, in which it stays under 1 just above the plasmon, is looked for only where the plasmon lies under 5 eV.", "The absorption of a small sphere of it in water has no strong, clear peak between 0.5 and 5 eV, but rises to 81 μm² per μm³ by 5 eV. The sphere's plasmon needs ε₁ near −3.5 and a small ε₂.", "From 0.3 eV, the lowest energy that is looked at, to 0.50 eV, ε₁ is negative for one polarisation and positive for another, and that is the widest of several such stretches. But to count as hyperbolic it has to be larger in size than ε₂ in both, and no such range is 0.05 eV wide. Within that stretch it comes nearest at 0.37 eV, where ε is −13 + 54i across c and 13 + 56i along c."]}, "run_times": {"this_property": ["r²SCAN single point with independent-particle optics (8 atoms, 256 k-points, 162 bands, k·p interpolation between the k-points): 78 s on 4 vCPUs (AMD EPYC)."]}}